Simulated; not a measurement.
{"formula": "RbKCdSn", "space_group": "Amm2", "property": "effective masses", "method": {"name": "r²SCAN without spin–orbit coupling or phonons, as the bare bands' conductivity masses, averaged over each edge's carriers at 300 K", "program": "The DFT code and BoltzTraP2 26.3.1", "known_error": "In our tests against HSE06 with spin–orbit coupling, r²SCAN's mean masses were 8% off for the electrons of 12 semiconductors and 13% off for the holes of nine, which were mostly too light."}, "notes": ["A carrier's mass is the harmonic mean over directions.", "The distance to the next band is the least at one k-point, among the states within 0.1 eV of the edge.", "Coordinates of k are in the reciprocal axes of the conventional cell."], "caution": "The crystal's structure or ground state is in some doubt; see the notes after the results.", "values": {"electron_mass_mₑ": 0.55, "electron_masses_by_direction_mₑ": {"along a": 0.31, "along b": 0.62, "along c": 1.6}, "electron_density_of_states_mass_mₑ": 0.69, "effective_density_of_conduction_states_at_300_K_per_cm3": 1.4e+19, "conduction_bottom_at": "Γ", "distance_to_the_next_conduction_band_eV": 0.63, "hole_mass_mₑ": 0.96, "hole_masses_by_direction_mₑ": {"along b": 0.56, "along a": 1.0, "along c": 2.6}, "hole_density_of_states_mass_mₑ": 1.1, "effective_density_of_valence_states_at_300_K_per_cm3": 2.8e+19, "valence_top_at": "zone-boundary point k = (0, 1, 0)", "distance_to_the_next_valence_band_eV": 0.5}, "structure": {"cell": {"a": 6.593, "b": 11.199, "c": 8.676}, "sites": [["Rb", "4d", 0, 0.171, 0], ["K", "4e", 0.5, 0.1705, 0.288], ["Cd", "4c", 0.2495, 0, 0.6413], ["Sn", "2a", 0, 0, 0.3833], ["Sn", "2b", 0.5, 0, 0.8987]], "relaxed_in": "r²SCAN", "starting_structure": "a calculated one from the Open Quantum Materials Database"}, "ground_state": {"method": "r²SCAN", "program": "dft", "energy_above_hull_meV_per_atom": 5, "magnetic_order": "none"}, "notes_on_the_results": {"notes": ["The remaining notes are on the crystal's structure and ground state.", "In r²SCAN, a gap as narrow as this crystal's is often half the real one, or less."]}, "run_times": {"this_property": ["r²SCAN single point with band energies (8 atoms, 105 k-points, bands at 39 k-points): 31 s on 4 vCPUs (Intel Xeon).", "r²SCAN single point with band energies, 5 runs (8 atoms, 105 k-points): from 11 s (bands at 320 k-points) to 25 s (bands at 222 k-points) on 16 vCPUs, summing to 77 s.", "BoltzTraP2, band interpolation and Boltzmann transport (8 atoms, 3 bands, 711 irreducible k-points): 19 s on 4 vCPUs (AMD EPYC).", "Together these used 24 vCPU-minutes."]}}